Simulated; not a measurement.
{"formula": "CsCeCo2Br8", "space_group": "R-3", "property": "magnetic ordering temperature, exchange couplings and magnons", "method": {"name": "r²SCAN+U+rVV10 (U = 2.3 eV on Co) fit to collinear orders' energies, with a classical Monte Carlo", "program": "The DFT code and UppASD 6.0.2", "known_error": "On oxides and fluorides with a U it was mostly too low, and came within a quarter of the measured ordering temperature for 7 of 9 in our first test but only 1 of 11 in a second, where it gave 0.1 to 2 times the measured one, and it was far too high for a ferromagnetic iodide."}, "notes": ["These values belong to the calculated collinear order, which may well not be the real one, and another order would have others.", "The couplings are from the energies of collinear orders, with the relaxed crystal held. 14 runs were made, in cells of up to 24 atoms. The k-meshes have 12 to 25 points.", "The Curie–Weiss temperature is much rougher than an ordering temperature, and can have the wrong sign where couplings compete.", "With a U the couplings and magnons may still be too strong. Classical spins order too low, which can hide that in the temperature.", "The remaining notes are on the crystal's structure and ground state.", "r²SCAN leaves the 4f electron of trivalent Ce at the Fermi level, which can make an insulator a metal. A partly filled 4f shell has several states in r²SCAN, and a calculation can end in one that is up to 0.1 eV per atom above the lowest.", "Beside the open 4f shell of trivalent Ce, Eu or Yb, the gap in r²SCAN+U+rVV10 usually opens at the 4f levels, and was 4 to 8 times too narrow in our tests on five oxides.", "r²SCAN+U+rVV10 can choose the wrong magnetic order, or give one to a crystal that really has none."], "caution": "The crystal's structure or ground state is in some doubt; see the notes after the results.", "structure": {"cell": {"a": 6.833, "c": 29.304}, "sites": [["Cs", "3a", 0, 0, 0], ["Ce", "3b", 0, 0, 0.5], ["Co", "6c", 0, 0, 0.2527], ["Br", "6c", 0, 0, 0.3326], ["Br", "18f", 0.0123, 0.3544, 0.5576]], "relaxed_in": "r²SCAN+U+rVV10 (U = 2.3 eV on Co)", "starting_structure": "a calculated one from the Alexandria database"}, "values": {"curie_temperature_K": null}, "ground_state": {"method": "r²SCAN+U+rVV10", "program": "dft", "energy_above_hull_meV_per_atom": 64, "magnetic_order": "ferromagnetic", "kind_of_order_is_decided_in_this_method": false}, "notes_on_the_results": {"notes": ["Because of the f moments of Ce, none of the figures below is given as a value.", "They are fitted to E = −Σ J e·e over pairs of unit vectors, so a positive J favours parallel spins. There are 7 couplings, out to 8.3 Å, which take in those of longer bonds. Of the couplings, 1 is too small to tell from none, and taken as none. The fit misses the energies by 0.00 meV per spin, where those energies span 4.0 meV per spin. The spins are Ce 1.0 and Co 3.0 μB, by the orders' net moments. Spin–orbit coupling is left out, and the functional describes the f moments of Ce badly, so what follows may be far from the truth.", "The chief couplings in meV, each with the first atom's number of such neighbours: Ce–Co +0.95 (6 at 4.68 Å), −0.03 (2 at 7.25 Å), +0.04 (6 at 8.28 Å); Co–Co +0.04 (3 at 6.16 Å), −0.09 (3 at 6.40 Å), +0.07 (6 at 6.83 Å).", "All of one atom's couplings add up to: Ce +5.88, Co +3.22 meV.", "In the model this order is stable against every small turn, so no spiral, canting or other order lies lower.", "In a classical Monte Carlo (UppASD) it orders at 9.4 K, against 17 K in mean field. The Curie–Weiss temperature is +8.2 K for these classical spins.", "Magnons, by UppASD's linear spin-wave theory without anisotropy: their band is 14 meV wide, and the stiffness D of ħω = Dq² is 7.5 meV Å², the geometric mean of three principal values that run from 1.4 to 17. That is an exchange stiffness A of 0.05 pJ/m.", "With the same couplings, quantum spins that all had one S would have mean-field and Curie–Weiss temperatures (S + 1)/S times as large as these classical ones. But the model's moments differ in size, and if the real spins do too, no such factor holds.", "The remaining notes are on the crystal's structure and ground state.", "The magnetic order is undecided, since the lowest states are too close to rank with confidence."]}, "run_times": {"this_property": ["r²SCAN+U+rVV10 single point, 3 runs (12 atoms, 25 k-points, spin-polarised): 46 s to 2.2 min each on 4 vCPUs (AMD EPYC), summing to 4.7 min.", "r²SCAN+U+rVV10 single point, 11 runs (24 atoms, spin-polarised): from 73 s (16 k-points) to 12 min (12 k-points) on 16 vCPUs, summing to 37 min.", "UppASD, classical Heisenberg Monte Carlo temperature scan with the model's ground state and spin waves (3 spins and 26 couplings per cell, supercells of some thousands of spins): 41 s on 16 vCPUs (AMD EPYC).", "Together these used 10 vCPU-hours."]}}